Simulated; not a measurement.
{"formula": "LaGeBO5", "space_group": "P3_1", "property": "effective masses", "method": {"name": "r²SCAN without spin–orbit coupling or phonons, as the bare bands' conductivity masses, averaged over each edge's carriers at 300 K", "program": "The DFT code and BoltzTraP2 26.3.1", "known_error": "In our tests against HSE06 with spin–orbit coupling, r²SCAN's mean masses were 8% off for the electrons of 12 semiconductors and 13% off for the holes of nine, which were mostly too light."}, "notes": ["A carrier's mass is the harmonic mean over directions.", "The distance to the next band is the least at one k-point, among the states within 0.1 eV of the edge.", "Values are capped at 50 mₑ. A heavier mass is only rough, and the interpolation's noise can make it far too light.", "Coordinates of k are in the reciprocal axes of the conventional cell.", "The remaining notes are on the crystal's structure and ground state.", "The gap in r²SCAN is typically 20 to 30% too narrow, by our tests."], "structure": {"cell": {"a": 7.016, "c": 6.867}, "sites": [["La", "3a", 0.0017, 0.4119, 0], ["Ge", "3a", 0.4207, 0.0059, 0.167], ["B", "3a", 0.0143, 0.8991, 0.9736], ["O", "3a", 0.0137, 0.057, 0.1101], ["O", "3a", 0.1395, 0.6126, 0.6729], ["O", "3a", 0.1549, 0.3479, 0.3452], ["O", "3a", 0.3268, 0.142, 0.3256], ["O", "3a", 0.5478, 0.3897, 0.6564]], "relaxed_in": "r²SCAN", "starting_structure": "a measured one from the Crystallography Open Database"}, "values": {"electron_mass_mₑ": 0.68, "electron_masses_by_direction_mₑ": {"in the ab plane": 0.67, "along c": 0.72}, "electron_density_of_states_mass_mₑ": 0.65, "effective_density_of_conduction_states_at_300_K_per_cm3": 1.3e+19, "conduction_bottom_at": "Γ", "distance_to_the_next_conduction_band_eV": 0.28, "hole_mass_mₑ": 2.7, "hole_masses_by_direction_mₑ": {"in the ab plane": "over 50", "along c": 0.91}, "hole_density_of_states_mass_mₑ": 10, "effective_density_of_valence_states_at_300_K_per_cm3": 8.5e+20, "valence_top_at": "near k = (0.33, 0.33, 0.01)", "distance_to_the_next_valence_band_eV": 0.38}, "ground_state": {"method": "r²SCAN", "program": "dft", "energy_above_hull_meV_per_atom": 0, "magnetic_order": "none"}, "notes_on_the_results": {"notes": ["Holes, whose edge lies at a point near k = (0.33, 0.33, 0.01): 410 mₑ in the ab plane and 0.91 along c, with a harmonic mean of 2.70. Their density-of-states mass, with all bands and valleys, is 10.5 mₑ. At the edge's own wavevector, the next band lies 0.65 eV lower. Among the states within 0.1 eV of the edge, that vertical distance falls to about 0.38 eV."]}, "run_times": {"this_property": ["r²SCAN single point with band energies, 5 runs (24 atoms, 4×4×4 k-mesh): from 8 s (bands at 36 k-points) to 78 s (bands at 260 k-points) on 16 vCPUs, summing to 4.0 min.", "BoltzTraP2, band interpolation and Boltzmann transport (24 atoms, 12 bands, 501 irreducible k-points): 8 s on 4 vCPUs (AMD EPYC).", "Together these used 64 vCPU-minutes."]}}